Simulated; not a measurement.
{"formula": "Eu4LuSn3S12", "space_group": "Pmc2_1", "property": "magnetic moments under pressure", "method": {"name": "r²SCAN, from cells of slightly less and more volume with the shape and atoms relaxed, at 0 K", "program": "dft", "known_error": "In our tests of r²SCAN on three strongly magnetic metals, the net moment's fall with pressure was within 12% of the measured one in two of them, but three times too small in YFe₂, and in 29 crystals whose d ln m/d ln V was 1 or more, another meta-GGA found no magnetic order in half, and typically differed by a factor of two in the rest."}, "notes": ["The values leave out spin–orbit coupling.", "The remaining notes are on the crystal's structure and ground state.", "r²SCAN can make the volume of a compound of divalent Eu 5% too small.", "r²SCAN can choose the wrong magnetic order in a metal."], "caution": "Some of these results are doubtful; see the notes after them.", "structure": {"cell": {"a": 3.929, "b": 20.179, "c": 11.44}, "sites": [["Eu", "2a", 0, 0.086, 0], ["Eu", "2a", 0, 0.2581, 0.2242], ["Eu", "2a", 0, 0.3787, 0.5895], ["Eu", "2a", 0, 0.4139, 0.9647], ["Lu", "2a", 0, 0.103, 0.6391], ["Sn", "2b", 0.5, 0.0868, 0.3323], ["Sn", "2b", 0.5, 0.2471, 0.8139], ["Sn", "2b", 0.5, 0.4225, 0.3028], ["S", "2a", 0, 0.0135, 0.2603], ["S", "2a", 0, 0.1569, 0.4162], ["S", "2a", 0, 0.238, 0.662], ["S", "2a", 0, 0.2462, 0.9608], ["S", "2a", 0, 0.4884, 0.239], ["S", "2b", 0.5, 0.0288, 0.5302], ["S", "2b", 0.5, 0.1205, 0.8061], ["S", "2b", 0.5, 0.1553, 0.1504], ["S", "2b", 0.5, 0.317, 0.4107], ["S", "2b", 0.5, 0.3517, 0.1224], ["S", "2b", 0.5, 0.3704, 0.7844], ["S", "2b", 0.5, 0.4776, 0.4999]], "relaxed_in": "r²SCAN", "starting_structure": "a calculated one from the Materials Project"}, "values": {"log_moment_slope_with_log_volume": 0.01, "hydrostatic_bulk_modulus_GPa": 64.5}, "ground_state": {"method": "r²SCAN", "program": "dft", "energy_above_hull_meV_per_atom": 0, "magnetic_order": "ferrimagnetic", "kind_of_order_is_decided_in_this_method": false}, "notes_on_the_results": {"notes": ["With 2% less and more volume (steps of 0.02 in ln V), and the shape and atoms relaxed, in the same magnetic order, the pressure changes by +1.35 and −1.23 GPa, which is a bulk modulus of 64.5 GPa. Each 1% of volume changes a by 0.31%, b by 0.35% and c by 0.34%.", "The integral of the spin density's size, which is 1.38 μB per atom, changes by −0.03% when squeezed and by +0.03% when stretched, so d ln m/d ln V is 0.01. The net moment changes by 0.000 and −0.001 μB per formula unit.", "Its elastic constants didn't settle whether the structure is mechanically stable, and these results are for it with its symmetry kept.", "The remaining notes are on the crystal's structure and ground state.", "The magnetic order is undecided, since the lowest states are too close to rank with confidence.", "r²SCAN puts europium's filled 4f states too high, which often closes a gap, and then makes its magnetic order unreliable. In that functional the crystal's electrons nearly fill whole bands, so the real one may well be a semiconductor.", "Spin–orbit coupling takes the ground state's density of states at the Fermi level from 0.81 to 1.45 per eV per atom. So large a change may come from a sharp peak, and is then unreliable."]}, "run_times": {"this_property": ["r²SCAN relaxation in a fixed cell, 8 runs (40 atoms, 108 k-points, spin-polarised): from 3.9 min (4 steps) to 15 min (5 steps) on 16 vCPUs, summing to 74 min."]}}